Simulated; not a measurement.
{"material": "amorphous Si₈₃B₁₇ oxynitride with 26% N", "nominal_atomic_percent": {"B": 6.31, "N": 16.35, "O": 46.54, "Si": 30.8}, "how_its_cells_were_made": "The learned potential PET-MAD-S 1.6 cooled 6 melts of about 99 atoms (starting temperature 4000 to 4500 K) at 110 to 120 K/ps, with its pressure corrected to DFT's, to 45% of their starting temperature, and then to 300 K in a few ps. VASP, in r²SCAN+rVV10 without spin, then relaxed each glass's atoms and volume at 0 K. Springs kept the hot anions from pairing. So fast a quench leaves more disorder than a real glass has, and the composition may really crystallise or unmix.", "caution": "Some of these results are doubtful; see the notes after them.", "cell": "Number 3 of 6. One cell's values scatter about the glass's.", "atoms_in_the_cell": {"B": 7, "N": 17, "O": 47, "Si": 31}, "structure": {"method": "A learned potential's quench, last relaxed in r²SCAN+rVV10 by our DFT code.", "cubic_cell_side_angstrom": 11.232, "positions_angstrom": {"B": [[11.09, 2.93, 7.36], [11.05, 4.6, 2.77], [0.85, 5.5, 0.65], [9.74, 6.96, 6.44], [5.81, 7.81, 4.86], [3.75, 3.6, 4.94], [2.49, 7.82, 6.83]], "N": [[1.16, 9.41, 4.38], [6.46, 9.81, 1.64], [6.06, 10.16, 10.48], [7.54, 3.46, 0.79], [5.49, 5.45, 1.8], [5.94, 5.48, 10.55], [3.25, 6.13, 10.81], [3.07, 3.07, 10.69], [7.63, 9.23, 8.43], [1.92, 9.07, 10.42], [3.29, 8.85, 6.22], [6.04, 8.31, 6.24], [7.04, 0.89, 8.63], [3.78, 2.14, 4.79], [2.69, 0.67, 11.17], [7.95, 0.73, 0.14], [10.81, 6.26, 6.29]], "O": [[4.84, 5.46, 7.95], [5.13, 2.07, 7.23], [8.66, 7.67, 6.5], [5.08, 7.81, 0.39], [7.35, 10.78, 3.95], [8.6, 9.31, 11.02], [11.08, 1.55, 7.48], [10.37, 8.58, 9.09], [3.36, 4.1, 6.15], [9.04, 4.61, 5.19], [5.78, 6.51, 4.48], [0.92, 6.86, 0.62], [5.51, 8.79, 3.93], [5.43, 1.81, 0.18], [6.77, 1.52, 2.42], [0.73, 4.81, 1.79], [1.72, 11.22, 6.4], [7.12, 6.46, 8.22], [6.27, 1.58, 5.01], [9.99, 4.2, 11.01], [0.18, 4.84, 4.04], [2.53, 4.52, 8.59], [4.73, 10.97, 5.84], [11.22, 3.47, 6.14], [3.74, 2.19, 2.06], [4.73, 11.21, 3.25], [1.25, 7.2, 9.15], [9.41, 11.02, 9.31], [1.09, 4.81, 10.7], [5.04, 9.98, 8.09], [6.6, 3.71, 8.78], [8.22, 5.76, 1.01], [9.12, 2.39, 9.53], [0.39, 2.12, 10.45], [2.7, 6.53, 6.91], [8.54, 2.16, 4.28], [10.95, 3.75, 8.46], [2.19, 0.54, 3.32], [1.24, 8.56, 7.12], [6.75, 4.17, 4.09], [0.72, 10.48, 8.65], [4.16, 4.46, 3.96], [7.56, 3.01, 6.6], [2.16, 1.45, 8.58], [1.27, 10.08, 1.59], [3.78, 9.85, 1.03], [9.8, 4.12, 2.43]], "Si": [[9.06, 9.43, 9.44], [5.56, 5.18, 3.54], [6.01, 10.16, 3.22], [3.66, 1.22, 3.34], [5.22, 9.39, 0.5], [2.36, 10.26, 0.33], [7.44, 10.32, 0.33], [6.91, 1.89, 0.87], [6.63, 2.4, 7.81], [4.9, 1.34, 5.81], [0.79, 8.83, 8.94], [10.5, 3.16, 9.89], [1.8, 9.69, 5.88], [7.33, 1.17, 3.89], [3.37, 5.14, 7.37], [6.78, 5.0, 0.73], [4.78, 6.25, 0.33], [2.61, 4.63, 10.19], [1.07, 0.55, 7.78], [1.92, 7.34, 10.63], [7.91, 3.49, 5.06], [8.41, 0.98, 9.71], [4.81, 9.51, 6.56], [7.28, 7.88, 7.4], [3.84, 1.92, 0.47], [10.63, 4.83, 5.46], [1.97, 1.82, 10.14], [6.39, 10.44, 8.84], [9.01, 4.32, 1.04], [6.16, 5.28, 8.86], [1.51, 10.35, 3.14]]}}, "density": {"method": "The volume that VASP's r²SCAN+rVV10 gave after the learned potential's quench.", "known_error": "It was 4% from the measured density (root mean square) in 45 oxide glasses and dense films.", "g_per_cm3": 2.27}, "thermal_conductivity": {"method": "Calculated by the harmonic theory of Allen and Feldman, in r²SCAN+rVV10 without spin, by our plane-wave PAW DFT code. That relaxed the cell's atoms again at its volume, to 0.003 eV/Å, and found its force constants by perturbation theory, at 500 eV and Γ. They were interpolated to 4×4×4 wavevectors, with the long-ranged forces of the Born charges. A mode's diffusivity sums its couplings to the others by the heat flux, and we gave that sum's delta function a Gaussian's standard deviation of 1.6 meV, which is four spacings of the lower half of the modes. The modes have Bose–Einstein statistics, and the structure is frozen at every temperature. Anharmonicity, the long free paths of sound waves, any electrons' heat and a film's interfaces are left out.", "known_error": "It usually reads low, and it failed its check on films. For about 55 bulk oxide glasses at room temperature, it gave a median 0.8 of the measured value, and 0.65 to 1.1 for eight in ten. About a quarter of those were measured as diffusivities, which we multiplied by our own heat capacities. For 19 oxide and nitride films the median was 0.8 too, but that range was 0.5 to 1.6, and it predicted the changes between one laboratory's films no better than assuming none. In–Zn and In–Ga–Zn oxides read 0.45 to 0.75, and no oxide of Hf or Zr could be checked. Other temperatures are nearly unchecked, and the cold values can be much lower still, as Si₃N₄'s was at 100 K.", "at_300_k_w_per_m_k": 0.837, "along_x_y_and_z_at_300_k_w_per_m_k": [0.602, 0.946, 0.964], "by_temperature_w_per_m_k": {"100 K": 0.373, "150 K": 0.543, "200 K": 0.669, "250 K": 0.764, "300 K": 0.837, "400 K": 0.94, "500 K": 1.01, "600 K": 1.05}}, "dielectric_response": {"method": "Perturbation theory in r²SCAN+rVV10 by our DFT code, on a shifted 2×2×2 mesh, with the ions' part from the harmonic modes at Γ. One soft mode can dominate that part in a cell.", "known_error": "These weren't themselves checked against measurements. In 356 oxide cells both constants were a median 2% above those of a method in VASP, whose static constant erred by about 25% against measured oxides. That one was 1.6 to 1.8 times too high for five of nine films with much La or Zr, and only 0.4 to 0.6 of the four highest measured constants, those of Nb₂O₅, SrTa₂O₆, LaLuO₃ and a bismuth borate.", "electronic_dielectric_constant": 2.48, "static_dielectric_constant": 4.48, "mean_born_charges_e": {"B": 2.21, "N": -1.98, "O": -1.7, "Si": 3.16}}, "notes_on_the_results": {"caution": ["In this cell, as last relaxed in r²SCAN+rVV10 by our DFT code, boron has only two neighbours within 2 Å at 1 of 7 sites. The learned potential's fast quench often leaves such atoms, which a real glass needn't have. In r²SCAN+rVV10, cells with them typically have a harmonic mode at 1,800 to 2,100 cm⁻¹, which cells without them lack."]}, "run_times": ["r²SCAN+rVV10 relaxation, perturbation theory with a field and Allen–Feldman sums in our DFT code (102 atoms): 459 s on 16 vCPUs (AMD EPYC)."]}